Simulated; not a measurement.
{"formula": "MgHg3Te4", "space_group": "P-43m", "property": "point defect", "of": {"defect": "interstitial Hg"}, "method": {"name": "HSE06 supercell at one k-point, with the atoms held where r²SCAN+rVV10 left them after a search in PBEsol, and corrected for its size", "program": "VASP 6.6.1, with our DFT code for the band gap and the permittivities, and pydefect 0.10.1 for the correction", "known_error": "This sort of defect wasn't checked systematically, but donors' levels deeper than 0.1 eV were 0.3 eV from measured ones on average, and anion vacancies' 0.5 eV."}, "notes": ["Only its likeliest places were calculated, so a lower one may have been missed. Only the nearest neighbours are listed, so longer bonds may be left out.", "A shallow level's depth isn't the hybrid's own, since the model takes its mass and permittivity from the study in r²SCAN.", "The remaining notes are on the crystal's structure and ground state.", "The ground state's two gaps alone don't show whether spin–orbit coupling has inverted the bands.", "With spin–orbit coupling a gap in r²SCAN+rVV10 is usually too narrow, unless the bands are inverted, so it needn't be nearer the real one than the gap without."], "caution": "Some of these results are doubtful; see the notes after them.", "structure": {"cell": {"a": 6.504}, "sites": [["Mg", "1a", 0, 0, 0], ["Hg", "3c", 0, 0.5, 0.5], ["Te", "4e", 0.2473, 0.2473, 0.2473]], "relaxed_in": "r²SCAN+rVV10", "starting_structure": "a calculated one, made by putting other elements into a structure from the Materials Project or the Crystallography Open Database and relaxing it with the learned potential PET-OMat"}, "values": {"host_band_gap_eV": 0.77, "stable_charges": [2, 1, 0], "further_charges_may_be_stable": true, "transition_levels": [{"charges": "+2/+1", "above_valence_band_eV": 0.75, "below_conduction_band_eV": 0.01, "kind": "shallow donor"}, {"charges": "+1/0", "above_valence_band_eV": 0.77, "below_conduction_band_eV": 0.0, "kind": "shallow donor"}]}, "ground_state": {"method": "r²SCAN+rVV10", "program": "our DFT code", "energy_above_hull_meV_per_atom": 13, "magnetic_order": "none"}, "notes_on_the_results": {"notes": ["Charges from +2 to 0 were calculated, in a supercell of 48 atoms whose images lie 11.3 Å apart. There, at one mean-value k-point, away from Γ, VASP relaxed seven defect structures with PBEsol, and then, with r²SCAN+rVV10, the best at each charge that the defect held. A relaxation stops, often at its first step in the second functional, once it is predicted to gain under 4 meV more in the first or 8 meV in the second, and that gain is counted. One that runs out of steps may have up to 50 meV left. The size correction (after Kumagai and Oba) uses a static permittivity of 16.8, from our DFT code's perturbation theory with r²SCAN. That functional gives this crystal a direct gap of only 0.40 eV, so the permittivity is a rough one, from a coarse k-mesh that avoids the points of high symmetry.", "VASP then ran HSE06 on three of the defect's structures and on the perfect cell, with the atoms held. Those are the states that were stable in r²SCAN or might become so, and the hybrid hasn't tested any other charge. The valence-band top is the perfect cell's highest level, moved by r²SCAN's step from its k-point to the true top, and the gap of 0.8 eV is HSE06's by our DFT code. These values leave out spin–orbit coupling, which narrows the ground state's gap by 0.24 eV.", "As the Fermi level rises through the gap, the defect's charge goes from +2 to +1, then 0. (+2/+1) is shallow: no deeper state of its electron was found, and a hydrogen-like model with a calculated band mass of 0.07 free-electron masses binds it by roughly 0.013 eV. (+1/0) is shallow: no deeper state of its electron was found, and a hydrogen-like model with a calculated band mass of 0.07 free-electron masses binds it by under 0.01 eV. No negative state was found to be stable in the gap.", "Counting from the valence-band top, the study from r²SCAN+rVV10's energies, in the same gap, has (+2/0) at 0.75 eV.", "At a charge of +2, it has 4 Te at 2.91 Å, 2 Mg at 3.29 Å and 4 Hg at 3.35 to 3.42 Å.", "No run was made at a negative charge, since the search stops where PBEsol shows no level of the defect's own for more electrons, so such a state isn't ruled out.", "Another form of this crystal is 1 meV per atom lower, so this one may be unstable to a distortion that this supercell can't hold.", "The remaining notes are on the crystal's structure and ground state.", "In r²SCAN+rVV10, a gap as narrow as this crystal's is often half the real one, or less."]}, "run_times": {"this_property": ["Our DFT code, r²SCAN single point, 2 runs (8 atoms): 5 s (32 k-points) and 10 s (128 k-points) on 4 vCPUs (Intel Xeon 6975P-C).", "Our DFT code, r²SCAN single point with band energies, 3 runs (8 atoms, 5×5×5 k-mesh): from 7 s (bands at 4 k-points) to 26 s (bands at 36 k-points) on 4 vCPUs, summing to 45 s.", "Our DFT code, HSE06 single point with band energies (8 atoms, 54 k-points, bands at 1 k-point): 41 s on 16 vCPUs (AMD EPYC).", "Our DFT code, r²SCAN DFPT permittivity and Born charges with their ground state (8 atoms, 32 k-points): 5.0 min on 4 vCPUs (Intel Xeon 6975P-C).", "Our DFT code, r²SCAN DFPT Γ-point phonons with their ground state (8 atoms, 32 k-points): 13 min on 4 vCPUs (Intel Xeon 6975P-C).", "pydefect, finite-size charge corrections, 9 runs: 2 to 3 s each on 4 vCPUs (AMD EPYC), summing to 22 s.", "Its runs, timed or not, include those on the perfect crystal, and the semilocal search for the defect's structures."]}}